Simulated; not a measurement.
{"formula": "Ba12Au6Bi", "space_group": "Im-3", "property": "electric field gradients and quadrupole couplings", "method": {"name": "r²SCAN", "program": "dft", "known_error": "In our tests on 74 crystals, 83 quadrupole couplings of various elements lay typically 10% from the measured ones, and within 25% four times in five, though small ones can be far off."}, "notes": ["The gradients are for atoms at rest. Vzz is the tensor's principal value of largest size. A coupling is the size of eQVzz/h, for the isotope's tabulated quadrupole moment Q (Stone, IAEA, INDC(NDS)-0833, 2021). The gradients are calculated with harder PAW data than usual, which can change the gradients at elements other than Au by about a tenth.", "Spin–orbit coupling is left out, which can move the gradients at and beside Au and Bi. In our tests it moved some heavy elements' by next to nothing, and Bi's in Bi₂Se₃ by over half."], "caution": "Some of these results are doubtful; see the notes after them.", "structure": {"cell": {"a": 11.621}, "sites": [["Ba", "24g", 0, 0.1774, 0.3061], ["Au", "12e", 0.1267, 0, 0.5], ["Bi", "2a", 0, 0, 0]], "relaxed_in": "r²SCAN", "starting_structure": "a calculated one from the Alexandria database"}, "values": {"sites": {"Ba": {"Vzz_1e21_V_per_m2": 3.88, "asymmetry": 0.48, "isotope": "137Ba", "quadrupole_coupling_size_MHz": 22.1, "highest_NQR_line_MHz": 11.5}, "Bi": {"Vzz_1e21_V_per_m2": 0.0}}}, "ground_state": {"method": "r²SCAN", "program": "dft", "energy_above_hull_meV_per_atom": 40, "magnetic_order": "none", "kind_of_order_is_decided_in_this_method": false}, "notes_on_the_results": {"notes": ["By Löwdin's projections, Au's d orbitals hold 9.70 electrons, and dxy + dx²−y² − (dxz + dyz)/2 − dz² is −0.01, with z along the axis of Vzz. These counts move charge from anions to cations, so they compare only between sites with like neighbours, and to about 0.03 electron. A positive imbalance makes Vzz more positive, but uneven p orbitals, which aren't counted, often outweigh it.", "At Ba, a coarser mesh of k-points may change the gradient by up to a quarter, or by 0.04 × 10²¹ V/m² where it is small.", "Where the asymmetry is near 1, Vzz's sign and axis say little.", "The remaining notes are on the crystal's structure and ground state.", "No moments are counted, by the atomic spheres and the net moment, but the run that gives the ground state's energy is spin-polarised, which the real crystal may not be. Its spin density's absolute value adds up to 0.21 μB per atom. Other results here may be for a state without spin. A rougher run with a net moment of 2 μB held in the primitive cell lay 6.2 meV per atom lower, so a state with moments probably lies lower."]}, "run_times": {"this_property": ["r²SCAN single point with electric field gradients, 2 runs (19 atoms, 800 eV cutoff): 31 s (5×5×5 k-mesh) and 2.3 min (256 k-points) on 16 vCPUs (Intel Xeon).", "r²SCAN single point (19 atoms, 5×5×5 k-mesh, spin-polarised): 3.2 min on 16 vCPUs (Intel Xeon).", "Together these used 97 vCPU-minutes."]}}